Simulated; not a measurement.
{"formula": "Na4MgIn3", "space_group": "P-4m2", "property": "Bader charges", "method": {"name": "r²SCAN, with Bader's analysis of the density", "program": "our DFT code", "known_error": "In our tests on over 100 crystals, our DFT code's and VASP's mean charges of an element differed by 0.01 e in the median, and by about 0.3 e at most, in perchlorates, where our DFT code's match a calculation with all the electrons."}, "notes": ["Sites are numbered by element in the order of the structure's list, and are given only where an element's atoms differ by 0.05 e or more.", "A Bader charge is not an oxidation state: in a salt it's usually smaller, and in an alloy it also counts how the atoms share the space.", "Our own script averages the atoms' charges, and gives any maximum of the density on a bond between two like atoms of a non-metal or metalloid to those atoms.", "Electrons between the atoms, as in an electride, count as an atom's unless the density has a maximum there."], "values": {"mean_charges_e": {"Na": 0.77, "Mg": 0.9, "In": -1.32}, "charges_of_unlike_sites_e": {"In1": -0.76, "In2": -1.6}, "mean_basin_volumes_Å3": {"Na": 10.4, "Mg": 16.6, "In": 46.9}}, "structure": {"cell": {"a": 5.164, "c": 7.462}, "sites": [["Na", "1a", 0, 0, 0], ["Na", "1c", 0.5, 0.5, 0.5], ["Na", "2g", 0, 0.5, 0.2572], ["Mg", "1b", 0.5, 0.5, 0], ["In", "1d", 0, 0, 0.5], ["In", "2g", 0, 0.5, 0.752]], "relaxed_in": "r²SCAN", "starting_structure": "a calculated one from the Open Quantum Materials Database"}, "ground_state": {"method": "r²SCAN", "program": "our DFT code", "energy_above_hull_meV_per_atom": 5, "magnetic_order": "none"}, "run_times": {"this_property": ["Our DFT code, r²SCAN single point with Bader charges (8 atoms, 490 k-points): 50 s on 4 vCPUs (Intel Xeon)."]}}